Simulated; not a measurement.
{"formula": "Ba2Ca(PO4)2", "space_group": "C2/m", "property": "spin–orbit splittings at the band edges", "method": {"name": "r²SCAN with spin–orbit coupling", "program": "dft", "known_error": "In our tests on 11 semiconductors with no atom heavier than tellurium, r²SCAN's split-off energies were typically 5% under the measured ones (in Carrier and Wei, arXiv:cond-mat/0403409), while its gaps are usually too narrow, and its spin splittings have had only one test against measurement (Sakano et al., arXiv:1205.3005)."}, "notes": ["The bands, and so the gap, were made self-consistent with spin–orbit coupling, with no atom moved.", "The crystal has an inversion, which with time reversal keeps every level twofold, so no band's spins are split.", "Coordinates of k are in the reciprocal axes of the conventional cell.", "The remaining notes are on the crystal's structure and ground state.", "The gap in r²SCAN is typically 20 to 30% too narrow, by our tests."], "structure": {"cell": {"a": 12.39, "b": 5.45, "c": 6.821, "beta": 104.79}, "sites": [["Ba", "4i", 0.3267, 0, 0.287], ["Ca", "2a", 0, 0, 0], ["P", "4i", 0.3517, 0, 0.7916], ["O", "4i", 0.2373, 0, 0.6348], ["O", "4i", 0.4473, 0, 0.6856], ["O", "8j", 0.141, 0.2702, 0.0716]], "relaxed_in": "r²SCAN", "starting_structure": "a calculated one, made by putting other elements into a structure from the Materials Project or the Crystallography Open Database and relaxing it with the learned potential PET-OMat"}, "values": {"r²SCAN_gap_without_the_coupling_eV": 4.47, "r²SCAN_gap_with_the_coupling_eV": 4.47, "valence_top_at": "zone-boundary point k = (0.5, 0.5, −0.5)", "conduction_bottom_at": "Γ", "valence_spin_splitting_meV": 0, "valence_spin_splitting_coefficient_α_eV_Å": 0, "conduction_spin_splitting_meV": 0, "conduction_spin_splitting_coefficient_α_eV_Å": 0}, "ground_state": {"method": "r²SCAN", "program": "dft", "energy_above_hull_meV_per_atom": 60, "magnetic_order": "none"}, "notes_on_the_results": {"notes": ["Without the coupling, neither edge is a threefold level that lies clear of the other bands, so no split-off energy is given."]}, "run_times": {"this_property": ["r²SCAN+SOC single point with band energies (13 atoms, 48 k-points, with a search for the band edges over many further k-points): 12 s on 16 vCPUs (AMD EPYC)."]}}